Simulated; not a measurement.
{"formula": "CoPd5Cu4", "space_group": "P4/mmm", "property": "magnetic ground state among collinear orders", "method": {"name": "r²SCAN", "program": "dft", "known_error": "On metals of V to Ni other than oxides and halides in our tests, it told rightly whether a magnet has a net moment or is an antiferromagnet in 82 of 96, made strong magnets' net moments 14% too large on average, and gave moments to 13 of 22 that have no magnetic order. Its competing phases and elements may have used any of our builds. Put on one zero, their energies agreed within 0.13 meV per atom in nine of ten, but about one magnetic run in fifty ended in another state."}, "notes": ["The moments are spins alone, and a site's is that within a sphere whose radius is about 0.4 of its atom's shortest bond.", "A label such as Pd2 counts that element's sites, in the structure's order.", "Moments that are too large can reverse the polarisation's sign, as they do in iron.", "r²SCAN puts the magnetic metals Cr, Fe and Co too low in energy beside many of their compounds, so one that has been made can seem unstable, most of all where that element is among its competing phases.", "In our tests r²SCAN made most magnetic metals' net moments too large, a few by over half. A weak moment can be several times too large, and even a large one may not be real."], "caution": "Some of these results are doubtful; see the notes after them.", "structure": {"cell": {"a": 2.944, "c": 15.317}, "sites": [["Co", "1a", 0, 0, 0], ["Pd", "1d", 0.5, 0.5, 0.5], ["Pd", "2h", 0.5, 0.5, 0.1019], ["Pd", "2h", 0.5, 0.5, 0.3012], ["Cu", "2g", 0, 0, 0.2031], ["Cu", "2g", 0, 0, 0.4009]], "relaxed_in": "r²SCAN", "starting_structure": "a calculated one from the Alexandria database"}, "values": {"magnetic_order": "ferromagnetic", "kind_of_order_is_decided_in_this_method": false, "net_moment_μB_per_formula_unit": 2.79, "magnetisation_T": 0.24, "site_moments_μB": {"Co": 2.29, "Pd2": 0.21, "Pd3": 0.03}, "spin_polarisation_at_fermi_level_percent": -49, "list_of_orders": [{"order": "spins opposed in half of the Co–Co pairs at 2.94 Å, half at 4.16 Å and none at 15.32 Å", "energy_meV_per_magnetic_atom": -30}, {"order": "parallel spins", "energy_meV_per_magnetic_atom": 0}, {"order": "spins opposed in none of the Co–Co pairs at 2.94 Å, none at 4.16 Å and all at 15.32 Å", "energy_meV_per_magnetic_atom": 4.4}, {"order": "spins opposed in half of the Co–Co pairs at 2.94 Å, all at 4.16 Å and none at 15.32 Å", "energy_meV_per_magnetic_atom": 34}, {"order": "spins opposed in all of the Co–Co pairs at 2.94 Å, none at 4.16 Å and all at 15.32 Å", "energy_meV_per_magnetic_atom": 68}]}, "ground_state": {"method": "r²SCAN", "program": "dft", "energy_above_hull_meV_per_atom": 17}, "notes_on_the_results": {"notes": ["By their coarse meshes of k-points, the list's energies can be several meV off.", "The polarisation is averaged over about 0.1 eV, and is negative since it favours the minority spin.", "The crystal's relaxation moved far from the starting structure.", "The magnetic order is undecided, since the lowest states are too close to rank with confidence. One of them has opposed spins and no net moment, and the values are for another.", "This is the lowest state found from 13 collinear starts. The list's distances and energies, per Co, are from rougher runs with fewer k-points, on the structure relaxed from parallel spins. With the full k-points, and relaxed only where that promised a gain, the best other state (spins opposed in none of the pairs at 2.94 Å, none at 4.16 Å and all at 15.32 Å) lies 0.3 meV per Co higher. The list leaves out further states, from +34 up.", "The rougher runs and the final ones disagree by far more than their k-points explain, so they probably reached different fillings of the orbitals. So the differences from parallel spins in the list aren't couplings of the spins, and the order is in doubt."]}}